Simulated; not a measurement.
{"formula": "Rb4CaMn3F12", "space_group": "Im-3m", "property": "Bader charges", "method": {"name": "r²SCAN+U (U = 1.7 eV on Mn), with Bader's analysis of the density", "program": "our DFT code", "known_error": "In our tests on over 100 crystals, our DFT code's and VASP's mean charges of an element differed by 0.01 e in the median, and by about 0.3 e at most, in perchlorates, where our DFT code's match a calculation with all the electrons."}, "notes": ["A Bader charge is not an oxidation state: in a salt it's usually smaller, and in an alloy it also counts how the atoms share the space.", "Our own script averages the atoms' charges, and gives any maximum of the density on a bond between two like atoms of a non-metal or metalloid to those atoms.", "The remaining notes are on the crystal's structure and ground state.", "In our tests on five chlorides and bromides, the gap in r²SCAN with a U was up to 1.5 eV too narrow. We have tested no fluoride, whose gap may be several eV too narrow.", "r²SCAN+U can choose the wrong magnetic order, or give one to a crystal that really has none."], "structure": {"cell": {"a": 8.587}, "sites": [["Rb", "8c", 0.25, 0.25, 0.25], ["Ca", "2a", 0, 0, 0], ["Mn", "6b", 0, 0.5, 0.5], ["F", "12d", 0.25, 0, 0.5], ["F", "12e", 0.2574, 0, 0]], "relaxed_in": "r²SCAN+U (U = 1.7 eV on Mn)", "starting_structure": "a calculated one from the Alexandria database"}, "values": {"mean_charges_e": {"Rb": 0.9, "Ca": 1.65, "Mn": 1.64, "F": -0.85}, "mean_basin_volumes_Å3": {"Rb": 24.0, "Ca": 11.0, "Mn": 9.8, "F": 15.0}}, "ground_state": {"method": "r²SCAN+U", "program": "our DFT code", "energy_above_hull_meV_per_atom": 2, "magnetic_order": "antiferromagnetic"}, "run_times": {"this_property": ["Our DFT code, r²SCAN+U single point with Bader charges (40 atoms, 54 k-points, spin-polarised): 17 s on 16 vCPUs (AMD EPYC)."]}}